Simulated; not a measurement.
{"formula": "Sr4SnRuO8", "space_group": "P4/mmm", "property": "relaxed structure and formation energy", "method": {"name": "r²SCAN", "program": "dft", "known_error": "On oxides and halides in our tests, it missed measured formation enthalpies by 0.07 eV per atom and volumes by 1% on average. Its competing phases and elements may have used any of our builds. Put on one zero, their energies agreed within 0.13 meV per atom in nine of ten, but about one magnetic run in fifty ended in another state."}, "notes": ["A learned potential took the relaxation's first steps, and DFT finished it. No distortion of lower symmetry was looked for, except any that an order of spins or orbitals brings, so the crystal may be unstable against one.", "The values with spin–orbit coupling rest on a further run, with no atom moved and the spins started along c. All the others leave it out.", "The hull is built from a list of measured and predicted phases of these elements, in the same method. Most of those were relaxed by a learned potential and then loosely by DFT, which in a few left the potential's cell as it was.", "In our tests the cohesive energies of 22 transition metals missed by 0.4 eV per atom on average, and a compound carries its elements' errors in proportion.", "The states at the Fermi level are averaged over about 0.1 eV.", "A label such as Sr1 counts that element's sites, in the structure's order.", "Our list of phases has no other structure of this formula, so none was compared.", "Without a U, r²SCAN can turn an insulating oxide or halide with moments into a metal.", "The magnetic orders were compared without spin–orbit coupling, which is strong on Ru, and can change which is lowest.", "r²SCAN can give a metal moments that are too large, or that the real one lacks, and can choose the wrong order."], "caution": "Some of these results are doubtful; see the notes after them.", "values": {"formation_energy_eV_per_atom": -2.484, "energy_above_hull_meV_per_atom": 15, "cohesive_energy_eV_per_atom": 5.3, "band_gap_eV": 0.0, "states_at_fermi_level_per_eV_per_atom": 0.18, "unenhanced_sommerfeld_coefficient_mJ_per_K2_per_mol_of_atoms": 0.43, "density_g_per_cm3": 5.8, "volume_Å3_per_atom": 14.27, "magnetic_order": "ferromagnetic", "kind_of_order_is_decided_in_this_method": false, "net_moment_μB_per_formula_unit": 2.04, "formation_energy_with_spin_orbit_eV_per_atom": -2.483, "band_gap_with_spin_orbit_eV": 0.0, "states_at_fermi_level_with_spin_orbit_per_eV_per_atom": 0.17, "dimensions_of_bonding": 3, "is_polar": false, "nearest_neighbours_Å": {"Ru–O": 1.99, "Sn–O": 1.99, "Sr–O": 2.41}, "neighbours": {"Sr1": "9 O (1 at 2.43, 4 at 2.69 and 4 at 2.82 Å)", "Sr2": "9 O (1 at 2.41, 4 at 2.74 and 4 at 2.82 Å)", "Sn": "6 O (4 at 1.99 and 2 at 2.09 Å) [SnO₆ octahedron]", "Ru": "6 O (4 at 1.99 and 2 at 2.02 Å) [RuO₆ octahedron]", "O1": "2 Ru at 1.99 Å (180° apart) and 4 Sr at 2.69 Å", "O2": "2 Sn at 1.99 Å (180° apart) and 4 Sr at 2.74 Å", "O3": "1 Sn at 2.09 Å and 5 Sr (1 at 2.43 and 4 at 2.82 Å)", "O4": "1 Ru at 2.02 Å and 5 Sr (1 at 2.41 and 4 at 2.82 Å)"}, "shortest_distances_of_other_pairs_Å": {"Sr–Ru": 3.34, "Sr–Sn": 3.39, "Sr–Sr": 3.61, "Sn–Sn": 3.97, "Ru–Ru": 3.97}, "lowest_mixture_of_other_formulas": [{"formula": "Sr2SnO4", "space_group": "P4_2/ncm", "share_of_atoms": 0.5, "formation_energy_eV_per_atom": -2.642, "structure_is_from": "the Materials Project"}, {"formula": "Sr2RuO4", "space_group": "Cmce", "share_of_atoms": 0.5, "formation_energy_eV_per_atom": -2.356, "structure_is_by_analogy": true}], "energy_above_that_mixture_meV_per_atom": 15}, "structure": {"cell": {"a": 3.975, "c": 12.648}, "sites": [["Sr", "2g", 0, 0, 0.3572], ["Sr", "2h", 0.5, 0.5, 0.1493], ["Sn", "1a", 0, 0, 0], ["Ru", "1d", 0.5, 0.5, 0.5], ["O", "2e", 0, 0.5, 0.5], ["O", "2f", 0, 0.5, 0], ["O", "2g", 0, 0, 0.1649], ["O", "2h", 0.5, 0.5, 0.3399]], "relaxed_in": "r²SCAN", "before_relaxation": {"source": "a calculated one, made by putting other elements into a structure from the Materials Project or the Crystallography Open Database and relaxing it with the learned potential PET-OMat", "space_group": "P4/mmm", "cell": {"a": 4.018, "c": 12.757}, "sites": [["Sr", "2g", 0, 0, 0.3567], ["Sr", "2h", 0.5, 0.5, 0.1496], ["Sn", "1a", 0, 0, 0], ["Ru", "1d", 0.5, 0.5, 0.5], ["O", "2e", 0, 0.5, 0.5], ["O", "2f", 0, 0.5, 0], ["O", "2g", 0, 0, 0.1657], ["O", "2h", 0.5, 0.5, 0.3396]]}}, "notes_on_the_results": {"notes": ["Through its 9 O, Sr1 shares faces with 5 Sr and 4 Ru, edges with 4 Sr, and corners with 8 Sr and 1 Sn. Through its 9 O, Sr2 shares faces with 5 Sr and 4 Sn, edges with 4 Sr, and corners with 8 Sr and 1 Ru. Through its 6 O, Sn shares faces with 8 Sr, and corners with 2 Sr and 4 Sn (Sn–O–Sn 180°). Through its 6 O, Ru shares faces with 8 Sr, and corners with 2 Sr and 4 Ru (Ru–O–Ru 180°).", "The formation energy is relative to fcc Sr (ferromagnetic in r²SCAN, unlike the real metal; the moments lower that metal by about 8 meV per Sr atom), grey Sn, hcp Ru and O₂ molecules.", "The magnetic order is undecided, since the lowest states are too close to rank with confidence."]}, "run_times": {"relaxation_and_ground_state": ["r²SCAN single point, 8 runs (14 atoms): from 10 s (144 k-points, light settings) to 21 s (100 k-points, spin-polarised, light settings) on 4 vCPUs, summing to 2.0 min.", "r²SCAN single point, 12 runs (spin-polarised): from 10 s (28 atoms, 72 k-points, light settings) to 36 s (56 atoms, 64 k-points, light settings) on 16 vCPUs (AMD EPYC), summing to 3.1 min.", "r²SCAN relaxation, 3 runs (spin-polarised): from 15 s (14 atoms, 196 k-points, 6 steps) to 50 s (28 atoms, 256 k-points, 5 steps) on 16 vCPUs (AMD EPYC), summing to 90 s.", "r²SCAN single point with band energies (14 atoms, 512 k-points, bands at 130 k-points, spin-polarised): 30 s on 16 vCPUs (AMD EPYC).", "r²SCAN single point with density of states (14 atoms, 150 k-points, 1,200-point k-mesh for the density of states, spin-polarised): 18 s on 16 vCPUs (AMD EPYC).", "r²SCAN+SOC single point with density of states (14 atoms, 150 k-points, 1,200-point k-mesh for the density of states): 43 s on 16 vCPUs (AMD EPYC).", "Together these used 1.8 vCPU-hours."]}}